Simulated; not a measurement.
{"formula": "Sr2LaPuO6", "space_group": "P2_1/c", "property": "band gap", "method": {"name": "HSE06, without phonons or spin–orbit coupling", "program": "dft", "known_error": "We have no test on such magnets, and in our tests on four magnetic dioxides of actinides HSE06 missed the measured gap by 0.3 eV on average."}, "notes": ["Whether the gap is direct is judged in the zone of the magnetic cell, which is twice as large as the crystal's primitive cell and folds its bands.", "Spin–orbit coupling, which is left out, splits a partly filled f shell, and may change this gap markedly.", "The remaining notes are on the crystal's structure and ground state.", "A partly filled 5f shell has several states in r²SCAN, and a calculation can end in one that is up to 0.1 eV per atom above the lowest, with another gap and another ranking of the magnetic orders.", "r²SCAN puts the filled 5f levels of plutonium too high and the empty ones too low, so the real gap may be much wider than r²SCAN's, as it was by 1.5 to 2 eV in our tests of three dioxides.", "r²SCAN can choose the wrong magnetic order, or give one to a crystal that really has none."], "caution": "The crystal's structure or ground state is in some doubt; see the notes after the results.", "structure": {"cell": {"a": 6.023, "b": 6.216, "c": 10.526, "beta": 124.82}, "sites": [["Sr", "4e", 0.2613, 0.0485, 0.7469], ["La", "2a", 0, 0, 0], ["Pu", "2d", 0.5, 0, 0.5], ["O", "4e", 0.1532, 0.0525, 0.2665], ["O", "4e", 0.2683, 0.6864, 0.0546], ["O", "4e", 0.3837, 0.2171, 0.0678]], "relaxed_in": "r²SCAN", "starting_structure": "a calculated one from the Alexandria database"}, "values": {"band_gap_eV": 3.19, "gap_type": "direct", "least_direct_gap_eV": 3.19, "band_gap_with_spin_orbit_eV": null}, "ground_state": {"method": "r²SCAN", "program": "dft", "energy_above_hull_meV_per_atom": 5, "band_gap_eV": 1.39, "band_gap_with_spin_orbit_eV": 1.37, "magnetic_order": "antiferromagnetic"}, "notes_on_the_results": {"notes": ["HSE06 with spin–orbit coupling isn't set up here for magnets. The change that the coupling makes in r²SCAN would leave a gap of 3.17 eV, but what it does to this partly filled shell there needn't hold in HSE06.", "The remaining notes are on the crystal's structure and ground state.", "The ground state's moments on plutonium are the spins alone, without the orbital moments that spin–orbit coupling brings. The real moments on plutonium, and their order, may be quite different, or they may vanish."]}, "run_times": {"this_property": ["HSE06 single point with band energies (40 atoms, 12 k-points, bands at 6 k-points, spin-polarised): 33 min on 32 vCPUs (Intel Xeon).", "PBEsol+U single point, 2 runs (40 atoms, 9 k-points, spin-polarised): 34 s to 7.6 min each on 4 vCPUs (Intel Xeon).", "PBEsol+U search for the lowest filling of the orbitals (40 atoms, 9 k-points, spin-polarised, light settings): 14 min on 4 vCPUs (Intel Xeon).", "HSE06 single point with band energies, with its SCF unconverged, 2 runs (40 atoms, 12 k-points, bands at 6 k-points, spin-polarised): 11 to 14 min each on 32 vCPUs (Intel Xeon).", "Together these used 32 vCPU-hours."]}}